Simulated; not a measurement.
{"material": "amorphous Hf₅₁Mg₃₈Si₁₁ oxide", "family": "amorphous high-κ oxides", "design": {"base": "Hf", "second": "Mg", "second_percent": 38, "third": "Si", "third_percent": 11, "fourth": null, "fourth_percent": 0, "nitrogen": 0}, "nominal_atomic_percent": {"Hf": 19.47, "Mg": 14.5, "O": 61.83, "Si": 4.2}, "method": "The learned potential PET-MAD-S 1.6 cooled 6 melts of about 100 atoms (starting temperature 4300 to 4400 K) at 94 to 96 K/ps, with its pressure corrected to DFT's, to 45% of their starting temperature, and then to 300 K in a few ps. r²SCAN+rVV10 then relaxed each glass's atoms and volume at 0 K. Springs kept the hot anions from pairing. So fast a quench leaves more disorder than a real glass has, and the composition may really crystallise or unmix. VASP then calculated the cells in r²SCAN+rVV10 at one k-point, without spin. A cell counts as relaxed if no force is over 0.15 eV/Å. A learned potential proposes how the ions follow a strain or a field, and directions in which it slides are pinned. That can leave one cell's modulus a fifth too high. The moduli are Voigt's averages, an upper bound. Neighbours are counted within 1.32 times the cation's usual distance to its three nearest anions, and their means are over the cations. The mean bond length averages each kind of bond's median. The formation energy is from the elements' crystals and molecules, whose runs had their own cutoff and k-meshes, with no correction. The electrons' responses are plain r²SCAN's. The spectrum is of independent electrons on a finer mesh, with the empty bands raised by HSE06's shift. Tauc's line is fitted where α is 30,000 to 200,000 per cm, and no gap is given where it ends well below the cells' lowest transitions. The index is at 633 nm, from ε∞ in a finite field, with that spectrum's dispersion.", "check_against_measurements": {"summary": "Against measurements on dense films and bulk glasses of oxides and oxynitrides, this method's mean error, and its root-mean-square error in a change, were: density 1% low and 5% (45 cases); Young's modulus 18% low and 21% (29 cases); index 1% high and 3% (34 cases); dielectric constant κ 3% low and 37% (76 cases); Tauc gap 13% low and 23% (31 cases, and 1 with no value). Over amorphous materials of all sorts, they were 1% high and 2% for 50 bond lengths, and 1% high and 13% for 53 coordination numbers. No formation energy or thermal conductivity was compared.", "properties": {"density": {"bar": "met", "least_change_taken_as_resolved": "12%"}, "Young's modulus": {"bar": "missed, with an error in a change of 21% (23% among films), against a bar of 11% and 64% for predicting no change", "least_change_taken_as_resolved": "26%"}, "refractive index": {"bar": "missed, with an error in a change of 4.1% among films, against a bar of 3.5% and 19% for predicting no change", "least_change_taken_as_resolved": "7%"}, "dielectric constant κ": {"bar": "missed, with an error in a change of 37% (45% among films), against a bar of 15% and 90% for predicting no change", "least_change_taken_as_resolved": "57%"}, "Tauc gap": {"bar": "missed, with an error in a change of 23%, against a bar of 9% and 39% for predicting no change", "least_change_taken_as_resolved": "26%"}, "mean bond length": {"bar": "missed, with an error in a change of 2.7% among films, against a bar of 2% and 22% for predicting no change", "least_change_taken_as_resolved": "4%"}, "mean coordination number": {"bar": "missed, with an error in a change of 13% (15% among films), against a bar of 10% and 69% for predicting no change", "least_change_taken_as_resolved": "17%"}}}, "density_g_per_cm3": {"mean": 6.81, "standard_error": 0.054, "cells": 6}, "youngs_modulus_gpa": {"mean": 123.081, "standard_error": 4.391, "cells": 6}, "refractive_index": {"mean": 1.897, "standard_error": 0.006, "cells": 4}, "static_dielectric_constant": {"mean": 13.85, "standard_error": 0.306, "cells": 4}, "tauc_gap_ev": {"mean": 5.737, "standard_error": 0.052, "cells": 4}, "mean_coordination": {"mean": 5.476, "standard_error": 0.029, "cells": 6}, "mean_bond_length_angstrom": {"mean": 2.037, "standard_error": 0.004, "cells": 6}, "formation_energy_ev_per_atom": {"mean": -3.392, "standard_error": 0.006, "cells": 6}, "reuss_lower_bound_on_youngs_modulus_gpa": 105.787, "neighbours": {"Hf": {"O": {"number": 6.094, "median_distance_angstrom": 2.09}}, "Mg": {"O": {"number": 5.069, "median_distance_angstrom": 2.043}}, "O": {"Hf": {"number": 1.922, "median_distance_angstrom": 2.09}, "Mg": {"number": 1.189, "median_distance_angstrom": 2.043}, "Si": {"number": 0.27, "median_distance_angstrom": 1.632}}, "Si": {"O": {"number": 4.0, "median_distance_angstrom": 1.632}}}, "spectrum": {"note": "Near and below the gap it includes the defect states that so fast a quench leaves.", "photon_energy_ev": [4.7, 5.2, 5.7, 6.2, 6.7, 7.2, 7.7, 8.2, 8.7], "epsilon_2": [0.0, 0.0, 0.023, 0.251, 0.903, 2.016, 3.209, 3.936, 4.217]}, "notes_on_the_results": {"remarks": ["HSE06's highest filled and lowest empty levels at Γ, which may be a defect's, lie 5.60, 5.71, 5.57, 5.51 eV apart in the cells. It puts the six levels on each side of the gap 1.11 eV further apart, on average, than r²SCAN does.", "Tauc's line is fitted to the cells' mean r²SCAN spectrum of independent electrons, raised by that much, where α is 30,000 to 200,000 cm⁻¹. α first reaches 10,000 cm⁻¹ at 5.95 eV and 100,000 cm⁻¹ at 6.65 eV.", "The cells' own indices are 1.913, 1.894, 1.896, 1.885, and those cells' mean density is 6.792 g/cm³."]}, "run_times": ["melt and quench on the learned potential PET-MAD-S 1.6 (with VASP's single points, to correct its pressure), 6 runs (97 to 102 atoms): 5,229 to 5,907 s each on 4 vCPUs (AMD EPYC).", "r²SCAN+rVV10 relaxation in VASP, 6 runs (97 to 102 atoms): 261 to 494 s each on 16 vCPUs (AMD EPYC, Intel Xeon).", "r²SCAN response to a field in VASP, 4 runs (97 to 102 atoms): 828 to 1,333 s each on 16 vCPUs (AMD EPYC, Intel Xeon).", "r²SCAN+rVV10 force constants in VASP, 4 runs (97 to 102 atoms): 527 to 704 s each on 16 vCPUs (AMD EPYC, Intel Xeon).", "r²SCAN+rVV10 elastic constants in VASP, 6 runs (97 to 102 atoms): 849 to 1,782 s each on 16 vCPUs (AMD EPYC).", "HSE06 levels in VASP, 4 runs (97 to 102 atoms): 130 to 245 s each on 16 vCPUs (AMD EPYC, Intel Xeon).", "r²SCAN optical spectrum in VASP, 4 runs (97 to 102 atoms): 472 to 770 s each on 16 vCPUs (AMD EPYC)."]}